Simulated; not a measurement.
{"formula": "RbC8", "space_group": "Fddd", "property": "sound speeds, the Debye temperature, and rough estimates of the thermal conductivity", "method": {"name": "Christoffel's equation for sound, starting from the crystal as relaxed in revTPSS", "program": "VASP 6.6.1", "run_in": "revTPSS", "by_quantity": ["Debye temperature, longitudinal speed of sound, transverse speed of sound: revTPSS, from the elastic constants"], "in_general": "The elastic constants, from strained cells in the ground state's own method, give the speeds and the Debye temperature. Cahill's model gives the conductivity of a glass, and Slack's formula a rough one for the crystal, with no scattering calculated and the anharmonicity guessed from Poisson's ratio. In our test on 51 measured crystals, with r²SCAN's elastic constants, Slack's was typically off by a factor of 2.6, either way. The ground state's own program gives the stresses. Our own scripts fit the elastic constants to them, and apply the published formulas."}, "values": {"longitudinal_sound_speed_of_a_polycrystal_in_km/s": 8.73, "shear_sound_speed_of_a_polycrystal_in_km/s": 5.28, "Debye_mean_of_the_sound_speeds_in_km/s": 2.75, "highest_sound_speed_in_any_direction_in_km/s": 15.42, "lowest_sound_speed_in_any_direction_in_km/s": 1.34, "acoustic_impedance_of_a_polycrystal_in_MRayl": 21.8, "Debye_temperature_from_the_elastic_constants_in_K": 345, "least_lattice_thermal_conductivity_at_300_K_by_Cahill's_model_in_W/(m_K)": 1.39, "lattice_thermal_conductivity_at_300_K_by_Slack's_formula_in_W/(m_K)": null}, "structure": {"origin_choice": 2, "cell": {"a": 4.968, "b": 8.605, "c": 22.609}, "sites": [["Rb", "8a", 0.125, 0.125, 0.125], ["C", "32h", 0.125, 0.2917, 0], ["C", "32h", 0.125, 0.2917, 0.501]], "relaxed_in": "revTPSS", "starting_structure": "a calculated one from the Alexandria database"}, "notes_on_the_results": {"notes": ["Sound, from the elastic constants by VASP's revTPSS: in a polycrystal 8.73 km/s lengthwise and 5.28 in shear, from a bulk modulus of 97.5 GPa, a shear modulus of 69.5 GPa and a density of 2.50 g/cm³. Its acoustic impedance is 21.8 MRayl.", "The three waves' speeds in km/s are 15.42, 10.15 and 1.34 along a; 15.41, 10.15 and 1.44 along b; 3.92, 1.44 and 1.34 along c. Over all directions they range from 1.34 to 15.42.", "Debye temperature: 345 K, from a mean speed of 2.75 km/s, which is over the single crystal's directions and weights the slowest waves most.", "Cahill's model gives 1.39 W/(m K) at 300 K for the conductivity that its lattice would have as a glass, which is roughly the least that it could have.", "In revTPSS it is a metal, whose electrons carry and scatter heat, so Slack's estimate is left out."]}, "run_times": {"this_calculation": ["The learned potential PET-OMat, finite-difference Hessian to precondition DFT's relaxation, 6 runs (18 atoms): 12 to 13 s each on 4 vCPUs (AMD EPYC), summing to 76 s.", "VASP, revTPSS relaxation in a fixed cell for the elastic constants, 6 runs (18 atoms, 12×12×12 k-mesh): from 36 min (3 steps) to 3.4 h (4 steps) on 32 vCPUs, summing to 7.8 h.", "Together these used 249 vCPU-hours."]}}